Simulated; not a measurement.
{"formula": "Mo2N", "space_group": "I4_1/amd", "property": "the elastic constants, and the bulk, shear and Young's moduli, in a hybrid", "method": {"name": "small strains in a hybrid, starting from the crystal as relaxed in B3LYP", "program": "dft", "run_in": "B3LYP", "as_run": ["There are no elastic constants in B3LYP. A strained cell's energy doesn't fit a stress that is linear in the strain, as happens near an instability. That was in r²SCAN at B3LYP's lattice, where the cells are first relaxed, so none was run in B3LYP."], "in_general": "The crystal is strained slightly along each independent direction, in the hybrid that relaxed it and its own magnetic order. Each cell's atoms are relaxed on a coarse k-mesh, and r²SCAN's change of stress on a fine one corrects for that, except in a magnetic or correlated insulator, or where a strain nearly closes r²SCAN's gap. The moduli are Hill's means at 0 K. The DFT code relaxes the crystal and each strained cell's atoms, and gives the stresses. Our own scripts combine them and fit the constants."}, "values": {"bulk_modulus_in_GPa": null, "shear_modulus_in_GPa": null, "Young's_modulus_in_GPa": null}, "structure": {"origin_choice": 2, "cell": {"a": 4.27, "c": 8.004}, "sites": [["Mo", "8e", 0, 0.25, 0.1377], ["N", "4a", 0, 0.75, 0.125]], "relaxed_in": "B3LYP", "starting_structure": "a measured one from the Crystallography Open Database"}, "notes_on_the_results": {"notes": ["There are no elastic constants in B3LYP. A strained cell's energy doesn't fit a stress that is linear in the strain, as happens near an instability. That was in r²SCAN at B3LYP's lattice, where the cells are first relaxed, so none was run in B3LYP."]}, "run_times": {"this_calculation": ["r²SCAN relaxation in a fixed cell for the elastic constants, 5 runs (6 atoms, 16×16×16 k-mesh): from 20 s (3 steps) to 2.9 min (14 steps) on 16 vCPUs, summing to 6.9 min."]}}